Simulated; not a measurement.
{"formula": "Ge2Te3", "space_group": "R-3m", "property": "plasma frequency and Fermi velocity", "method": {"name": "r²SCAN+rVV10", "program": "The DFT code and BoltzTraP2 26.3.1", "known_error": "In our tests on 28 metals, its plasma frequencies missed the measured ones by 13% in the median and were mostly too high, most of all in the magnets Fe and FeSn, at 1.7 and 2.6 times the measured."}, "notes": ["BoltzTraP2 interpolated the bands from 420 irreducible k-points. The sums over the Fermi surface are at 300 K, without spin–orbit coupling. The plasma frequency is Drude's, unscreened. All electrons are taken to have one mean free path λ, which isn't calculated. Correlations that make electrons heavier are left out."], "caution": "The crystal's structure or ground state is in some doubt; see the notes after the results.", "values": {"plasma_frequency_eV": 4.35, "rms_fermi_velocity_1e5_m_per_s": 6.23, "resistivity_times_mean_free_path_1e-16_ohm_m2": 17.7, "lowest_plasma_frequency_eV": 3.49, "highest_plasma_frequency_eV": 4.73, "resistivity_times_mean_free_path_along_best_axis_1e-16_ohm_m2": 16.0, "resistivity_times_mean_free_path_along_worst_axis_1e-16_ohm_m2": 22.5}, "structure": {"cell": {"a": 3.971, "c": 30.276}, "sites": [["Ge", "6c", 0, 0, 0.3952], ["Te", "3a", 0, 0, 0], ["Te", "6c", 0, 0, 0.2194]], "relaxed_in": "r²SCAN+rVV10", "starting_structure": "a calculated one from the Alexandria database"}, "ground_state": {"method": "r²SCAN+rVV10", "program": "dft", "energy_above_hull_meV_per_atom": 47, "magnetic_order": "none"}, "notes_on_the_results": {"notes": ["The plasma frequency is 4.73 eV in the ab plane and 3.49 along c, with a root mean square of 4.35. On their own k-mesh, these sums have 0.52 states per eV and atom at the Fermi level.", "The resistivity times λ is 16.0 × 10⁻¹⁶ Ω m² in the ab plane and 22.5 along c, with a harmonic mean of 17.7.", "The remaining notes are on the crystal's structure and ground state.", "Another structure of this formula, one from Alexandria in space group P-31m, lies 28 meV per atom below the crystal."]}, "run_times": {"this_property": ["r²SCAN+rVV10 single point with band energies (5 atoms, 432 k-points, bands at 72 k-points): 11 s on 4 vCPUs (AMD EPYC).", "r²SCAN+rVV10 single point with band energies, 4 runs (5 atoms, 432 k-points): from 7 s (bands at 198 k-points) to 8 s (bands at 320 k-points) on 16 vCPUs (AMD EPYC), summing to 30 s.", "BoltzTraP2, band interpolation and Boltzmann transport, 3 runs (5 atoms, 4 bands): from 6 s (72 irreducible k-points) to 8 s (420 irreducible k-points) on 4 vCPUs (AMD EPYC), summing to 20 s.", "Together these used 10 vCPU-minutes."]}}